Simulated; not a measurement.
{"formula": "K3PS4", "space_group": "Pnma", "property": "relaxed structure and formation energy", "method": {"name": "r²SCAN+rVV10", "program": "dft", "known_error": "On compounds with a large volume per atom in our tests, it missed measured formation enthalpies by 0.06 eV per atom and volumes by 1.7% on average. Its competing phases and elements may have used one too. Put on one zero, their energies agreed within 0.13 meV per atom in nine of ten, but about one magnetic run in fifty ended in another state."}, "notes": ["A learned potential took the relaxation's first steps, and DFT finished it. No distortion of lower symmetry was looked for, except any that an order of spins or orbitals brings, so the crystal may be unstable against one.", "The hull is built from a list of measured and predicted phases of these elements, in the same method. Most of those were relaxed by a learned potential and then loosely by DFT, which in a few left the potential's cell as it was.", "A label such as K1 counts that element's sites, in the structure's order.", "The formation energy is relative to bcc K, black P (measured enthalpies usually start from red P or else from white P, which lies higher) and orthorhombic S₈.", "The gap in r²SCAN+rVV10 is typically 20 to 30% too narrow, by our tests."], "structure": {"cell": {"a": 8.944, "b": 10.445, "c": 9.019}, "sites": [["K", "4c", 0.1468, 0.25, 0.0866], ["K", "8d", 0.0478, 0.5422, 0.2969], ["P", "4c", 0.2206, 0.25, 0.5205], ["S", "4c", 0.0122, 0.25, 0.4231], ["S", "4c", 0.1995, 0.25, 0.7464], ["S", "8d", 0.1677, 0.5879, 0.9579]], "relaxed_in": "r²SCAN+rVV10", "before_relaxation": {"source": "a measured one from the Crystallography Open Database", "space_group": "Pnma", "cell": {"a": 9.1, "b": 10.51, "c": 9.01}, "sites": [["K", "4c", 0.148, 0.25, 0.085], ["K", "8d", 0.048, 0.542, 0.304], ["P", "4c", 0.224, 0.25, 0.525], ["S", "4c", 0.022, 0.25, 0.426], ["S", "4c", 0.208, 0.25, 0.748], ["S", "8d", 0.168, 0.585, 0.959]]}}, "values": {"formation_energy_eV_per_atom": -1.195, "energy_above_hull_meV_per_atom": 0, "cohesive_energy_eV_per_atom": 3.52, "band_gap_eV": 3.37, "gap_is_direct": true, "least_direct_gap_eV": 3.37, "density_g_per_cm3": 2.18, "volume_Å3_per_atom": 26.33, "magnetic_order": "none", "dimensions_of_bonding": 3, "is_polar": false, "nearest_neighbours_Å": {"P–S": 2.05, "K–S": 3.1}, "neighbours": {"K1": "7 S (5 at 3.10 to 3.31 and 2 at 3.72 Å) and 2 K at 3.70 Å [2 more S at 4.10 Å]", "K2": "7 S at 3.12 to 3.37 Å", "P": "4 S (3 at 2.05 and 1 at 2.06 Å)", "S1": "1 P at 2.06 Å and 6 K (1 at 3.26, 3 at 3.27 and 2 at 3.37 Å)", "S2": "1 P at 2.05 Å and 5 K (1 at 3.10, 2 at 3.12 and 2 at 3.17 Å)", "S3": "1 P at 2.05 Å and 5 K (4 at 3.23 to 3.31 and 1 at 3.72 Å)"}, "shortest_distances_of_other_pairs_Å": {"K–P": 3.63}, "lowest_mixture_of_other_formulas": [{"formula": "K4P2S6", "space_group": "P2_1/c", "share_of_atoms": 0.75, "formation_energy_eV_per_atom": -1.123, "structure_is_from": "the Materials Project"}, {"formula": "K2S2", "space_group": "P-62m", "share_of_atoms": 0.25, "formation_energy_eV_per_atom": -1.119, "structure_is_from": "the Materials Project"}], "energy_above_that_mixture_meV_per_atom": -74}, "measured": ["Measured at an unlisted temperature: a = 9.100 Å, b = 10.510 Å and c = 9.010 Å (Zeitschrift für Naturforschung B 20, 811, 1965; COD 7222903). The relaxed volume is 2.2% smaller. In the measured cell, the relaxed fractional coordinates put every atom within 0.10 Å of its measured place.", "Measured: volume 26.93 Å³/atom (diffraction)."], "notes_on_the_results": {"notes": ["Learned potentials relaxed some other structures of this formula and put them higher, and DFT didn't calculate them, so one may still be lower. The nearest are in space groups Cmc2_1 and P-42_1c, and are estimated to lie about 30 and 30 meV per atom higher.", "The relaxed crystal is itself among the listed phases, one from the Materials Project, and the Materials Project or the COD lists a sample in its space group.", "No moments survive from a start with parallel spins.", "The band gap is direct, at Γ."]}, "run_times": {"relaxation_and_ground_state": ["The learned potential PET-MAD, first guess at the structure, which DFT may not use (32 atoms): 13 s on 4 vCPUs (AMD EPYC).", "r²SCAN+rVV10 single point, 2 runs (32 atoms): 14 s (54 k-points) and 20 s (3×3×3 k-mesh, spin-polarised) on 16 vCPUs (AMD EPYC).", "r²SCAN+rVV10 relaxation (32 atoms, 3×3×3 k-mesh, 5 steps): 17 s on 16 vCPUs (AMD EPYC).", "r²SCAN+rVV10 single point with band energies, 2 runs (32 atoms, 3×3×3 k-mesh): 15 s (bands at 4 k-points) and 38 s (bands at 47 k-points) on 16 vCPUs (AMD EPYC).", "Together these used 29 vCPU-minutes."]}}